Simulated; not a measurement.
{"formula": "Sr8Pd3Ag2", "space_group": "Cmmm", "property": "Bader charges", "method": {"name": "r²SCAN, with Bader's analysis of the density", "program": "our DFT code", "known_error": "In our tests on over 100 crystals, our DFT code's and VASP's mean charges of an element differed by 0.01 e in the median, and by about 0.3 e at most, in perchlorates, where our DFT code's match a calculation with all the electrons."}, "notes": ["Sites are numbered by element in the order of the structure's list, and are given only where an element's atoms differ by 0.05 e or more.", "A Bader charge is not an oxidation state: in a salt it's usually smaller, and in an alloy it also counts how the atoms share the space.", "Our own script averages the atoms' charges, and gives any maximum of the density on a bond between two like atoms of a non-metal or metalloid to those atoms.", "Electrons between the atoms, as in an electride, count as an atom's unless the density has a maximum there."], "structure": {"cell": {"a": 10.768, "b": 15.324, "c": 5.351}, "sites": [["Sr", "4i", 0, 0.1201, 0], ["Sr", "4i", 0, 0.3829, 0], ["Sr", "8q", 0.2453, 0.3812, 0.5], ["Pd", "2c", 0.5, 0, 0.5], ["Pd", "4g", 0.248, 0, 0], ["Ag", "4j", 0, 0.2493, 0.5]], "relaxed_in": "r²SCAN", "starting_structure": "a calculated one from the Alexandria database"}, "values": {"mean_charges_e": {"Sr": 1.2, "Pd": -1.9, "Ag": -1.95}, "charges_of_unlike_sites_e": {"Pd1": -1.55, "Pd2": -2.08}, "mean_basin_volumes_Å3": {"Sr": 24.8, "Pd": 43.9, "Ag": 55.6}}, "ground_state": {"method": "r²SCAN", "program": "our DFT code", "energy_above_hull_meV_per_atom": 77, "magnetic_order": "none"}, "run_times": {"this_property": ["Our DFT code, r²SCAN single point with Bader charges (13 atoms, 224 k-points): 22 s on 16 vCPUs (AMD EPYC)."]}}